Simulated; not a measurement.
{"formula": "Hf2Ni2P3", "space_group": "C2/m", "property": "electric field gradients and quadrupole couplings", "method": {"name": "r²SCAN", "program": "our DFT code", "known_error": "In our tests on 74 crystals, 83 quadrupole couplings of various elements lay typically 10% from the measured ones, and within 25% four times in five, though small ones can be far off."}, "notes": ["The gradients are for atoms at rest. Vzz is the tensor's principal value of largest size. A coupling is the size of eQVzz/h, for the isotope's tabulated quadrupole moment Q (Stone, IAEA, INDC(NDS)-0833, 2021). A site's number counts its element's sites in the structure's order.", "Spin–orbit coupling is left out, which can move the gradients at and beside Hf. In our tests it moved some heavy elements' by next to nothing, and Bi's in Bi₂Se₃ by over half."], "caution": "Some of these results are doubtful; see the notes after them.", "values": {"sites": {"Hf1": {"Vzz_1e21_V_per_m2": -15.1, "asymmetry": 0.96, "Vzz_axis": "along c (towards a neighbouring Ni)", "isotope": "177Hf", "quadrupole_coupling_size_MHz": 1228, "highest_NQR_line_MHz": 237}, "Hf2": {"Vzz_1e21_V_per_m2": -8.58, "asymmetry": 0.78, "Vzz_axis": "towards a neighbouring P", "isotope": "177Hf", "quadrupole_coupling_size_MHz": 699, "highest_NQR_line_MHz": 140}, "Ni1": {"Vzz_1e21_V_per_m2": 1.9, "asymmetry": 0.53, "isotope": "61Ni", "quadrupole_coupling_size_MHz": 7.43, "highest_NQR_line_MHz": 3.89}, "Ni2": {"Vzz_1e21_V_per_m2": -1.89, "asymmetry": 0.91, "isotope": "61Ni", "quadrupole_coupling_size_MHz": 7.39, "highest_NQR_line_MHz": 4.17}, "P1": {"Vzz_1e21_V_per_m2": 1.34, "asymmetry": 0.29}, "P2": {"Vzz_1e21_V_per_m2": 2.08, "asymmetry": 0.27}, "P3": {"Vzz_1e21_V_per_m2": 3.94, "asymmetry": 0.28}}}, "structure": {"cell": {"a": 13.324, "b": 3.621, "c": 10.246, "beta": 123.47}, "sites": [["Hf", "4i", 0.0999, 0, 0.4485], ["Hf", "4i", 0.2397, 0, 0.8473], ["Ni", "4i", 0.0904, 0, 0.1669], ["Ni", "4i", 0.4503, 0, 0.1862], ["P", "4i", 0.1086, 0, 0.9653], ["P", "4i", 0.3353, 0, 0.6823], ["P", "4i", 0.4048, 0, 0.3618]], "relaxed_in": "r²SCAN", "starting_structure": "a calculated one from the Alexandria database"}, "ground_state": {"method": "r²SCAN", "program": "our DFT code", "energy_above_hull_meV_per_atom": 37, "magnetic_order": "none"}, "notes_on_the_results": {"notes": ["The gradient at Ni1 and Ni2 is less sure than the known error says. In our repeats of gradients over 0.3 × 10²¹ V/m² that passed our other checks, our DFT code's and VASP's sizes differed by over a quarter at 17 of 48 sites of Ni and 12 of 44 of Ir, against 4% of all others.", "At Ni1, Ni2, P1, P2 and P3, a coarser mesh of k-points may change the gradient by up to a quarter, or by 0.04 × 10²¹ V/m² where it is small.", "Where the asymmetry is near 1, Vzz's sign and axis say little."]}, "run_times": {"this_property": ["Our DFT code, r²SCAN single point with electric field gradients, 2 runs (14 atoms): 24 s (450 k-points) and 43 s (960 k-points) on 16 vCPUs (AMD EPYC)."]}}